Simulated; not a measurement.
{"formula": "Ba2LaAg5O6", "space_group": "C2/m", "property": "Bader charges", "method": {"name": "r²SCAN, with Bader's analysis of the density", "program": "our DFT code", "known_error": "In our tests on over 100 crystals, our DFT code's and VASP's mean charges of an element differed by 0.01 e in the median, and by about 0.3 e at most, in perchlorates, where our DFT code's match a calculation with all the electrons."}, "notes": ["Sites are numbered by element in the order of the structure's list, and are given only where an element's atoms differ by 0.05 e or more.", "A Bader charge is not an oxidation state: in a salt it's usually smaller, and in an alloy it also counts how the atoms share the space.", "Our own script averages the atoms' charges, and gives any maximum of the density on a bond between two like atoms of a non-metal or metalloid to those atoms.", "The remaining notes are on the crystal's structure and ground state.", "r²SCAN puts Cu's and Ag's filled d levels too high, so such a compound's gap is typically 0.8 to 1.5 eV too narrow, and can close."], "structure": {"cell": {"a": 12.708, "b": 3.675, "c": 10.502, "beta": 103.43}, "sites": [["Ag", "2a", 0, 0, 0], ["Ag", "4i", 0.0208, 0, 0.7547], ["Ag", "4i", 0.3405, 0, 0.0597], ["Ba", "4i", 0.276, 0, 0.6986], ["La", "2d", 0, 0.5, 0.5], ["O", "4i", 0.1105, 0, 0.4394], ["O", "4i", 0.1548, 0, 0.1088], ["O", "4i", 0.3756, 0, 0.2887]], "relaxed_in": "r²SCAN", "starting_structure": "a calculated one from the Open Quantum Materials Database"}, "values": {"mean_charges_e": {"Ag": 0.45, "Ba": 1.54, "La": 2.02, "O": -1.23}, "charges_of_unlike_sites_e": {"Ag1": 0.47, "Ag2": 0.41, "Ag3": 0.49, "O1": -1.36, "O2": -1.1, "O3": -1.22}, "mean_basin_volumes_Å3": {"Ag": 18.0, "Ba": 23.8, "La": 18.1, "O": 13.8}}, "ground_state": {"method": "r²SCAN", "program": "our DFT code", "energy_above_hull_meV_per_atom": 91, "magnetic_order": "none"}, "run_times": {"this_property": ["Our DFT code, r²SCAN single point with Bader charges (14 atoms, 160 k-points): 28 s on 4 vCPUs (AMD EPYC)."]}}